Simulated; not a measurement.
{"formula": "Ca3Au4Zn2In2", "space_group": "P-3m1", "property": "Mössbauer parameters", "of": {"nucleus": "197Au"}, "method": {"name": "r²SCAN", "program": "dft", "known_error": "Those of linear gold(I) were 11 to 38% too small, and those of square-planar gold(III) up to 1.9 mm/s off, most of all where the measured one is near zero."}, "notes": ["Spin–orbit coupling is left out, which can move the gradients at and beside Au and In. In our tests it moved some heavy elements' by next to nothing, and Bi's in Bi₂Se₃ by over half.", "The line was fitted to shifts from −1.47 to +2.45 mm/s, so one outside that range may be further off."], "caution": "Some of these results are doubtful; see the notes after them.", "structure": {"cell": {"a": 4.597, "c": 13.793}, "sites": [["Ca", "1a", 0, 0, 0], ["Ca", "2c", 0, 0, 0.265], ["Au", "2d", "1/3", "2/3", 0.1303], ["Au", "2d", "1/3", "2/3", 0.6344], ["Zn", "2d", "1/3", "2/3", 0.8525], ["In", "2d", "1/3", "2/3", 0.4306]], "relaxed_in": "r²SCAN", "starting_structure": "a calculated one from the Alexandria database"}, "values": {"sites": {"Au1": {"isomer_shift_mm_per_s": null, "quadrupole_splitting_mm_per_s": 2.63, "Vzz_1e21_V_per_m2": 24.8, "asymmetry": 0, "Vzz_axis": "along c"}, "Au2": {"isomer_shift_mm_per_s": null, "quadrupole_splitting_mm_per_s": 0.17, "Vzz_1e21_V_per_m2": 1.6, "asymmetry": 0, "Vzz_axis": "along c (along its bonds to In and Zn)"}}}, "ground_state": {"method": "r²SCAN", "program": "dft", "energy_above_hull_meV_per_atom": 67, "magnetic_order": "none"}, "notes_on_the_results": {"notes": ["The parameters are for atoms at rest. Velocities are for the γ ray of 77.3 keV. The splitting has the sign of eQVzz, for the ground level's tabulated quadrupole moment Q of +547 mb (Stone, IAEA, INDC(NDS)-0833, 2021). A site's number counts its element's sites in the structure's order.", "At Au1 the isomer shift comes out as +5.71 mm/s.", "At Au2 the isomer shift comes out as +5.69 mm/s.", "At Au2, a coarser mesh of k-points changes the quadrupole splitting by 0.02 mm/s.", "By Löwdin's projections in the DFT code, Au1's d orbitals hold 9.75 electrons, and dxy + dx²−y² − (dxz + dyz)/2 − dz² is −0.04, with z along the axis of Vzz; Au2's d orbitals hold 9.66 electrons, and dxy + dx²−y² − (dxz + dyz)/2 − dz² is 0.00, with z along the axis of Vzz. These counts move charge from anions to cations, so they compare only between sites with like neighbours, and to about 0.03 electron. A positive imbalance makes Vzz more positive, but uneven p orbitals, which aren't counted, often outweigh it.", "The isomer shift is against a source in Pt, from the density at the nucleus by a straight line that is fitted to the measured shifts of 12 sites. It misses those by nearly a fifth of their range, so the shift isn't given as a value."]}, "run_times": {"this_property": ["r²SCAN single point with electric field gradients (11 atoms, 960 k-points): 68 s on 4 vCPUs (Intel Xeon).", "r²SCAN single point with electric field gradients on a coarser k-mesh as a check (11 atoms, 450 k-points): 46 s on 4 vCPUs (Intel Xeon).", "r²SCAN single point (11 atoms, 450 k-points): 77 s on 4 vCPUs (Intel Xeon).", "Together these used 13 vCPU-minutes."]}}